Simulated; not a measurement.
{"formula": "Sr3Ni6As2P4", "space_group": "Immm", "property": "orbital make-up of the electronic states", "method": {"name": "r²SCAN, with Löwdin's projections of the states", "program": "our DFT code", "known_error": "In our tests on 61 crystals, our DFT code and VASP agreed within 0.05 eV on a centre and 1 point on a share nine times in ten, but another choice of orbitals often changes a share by 10 to 60% of itself, and typically moves a centre by 0.1 eV, or by 0.3 for an early metal's d and 0.7 for a metal's p."}, "notes": ["Our DFT code projects the states on free atoms' orbitals, made orthogonal by Löwdin's method, and our own script averages over energy, so counts and shares are approximate.", "A shell's centre is the mean energy of the middle 80% of its filled states, over all its element's atoms, and its marks are the means around their 10% and 90% points. Its count includes its share of the bonds, so a formally empty shell has one too.", "Energies are from the Fermi level, and states are counted down to −12 eV, or −17 for As 4s, As 4p and P 3p. A shell may have gaps between its marks, so its centre is a mean and needn't be a level. Weight in a distant band can pull a mark far out, and the centre too.", "Densities of states are of both spins, and are converged to about 5%, except beside narrow peaks and in dips. Those at the Fermi level are averaged over about 0.1 eV, so beside a steep edge they take in its tail.", "The rest of the states lies in shells that aren't named, such as most elements' outer s, or in no orbital, as between the atoms. Most metals' empty p shells aren't projected on, so their neighbours' counts and shares take in part of that weight.", "The empty d shell of Sr is projected on for the shares, and not for the counts.", "The d shell of Sr is wide enough to take in part of the neighbours' states, so its weight at the Fermi level can be too high."], "values": {"filled_shells": {"Ni 3d": {"electrons_per_atom": 8.9, "centre_eV": -2.43, "lower_mark_eV": -4.4, "upper_mark_eV": -0.8}, "As 4s": {"electrons_per_atom": 1.7, "centre_eV": -11.68, "lower_mark_eV": -12.7, "upper_mark_eV": -7.3}, "As 4p": {"electrons_per_atom": 4.1, "centre_eV": -3.82, "lower_mark_eV": -5.8, "upper_mark_eV": -0.8}, "P 3p": {"electrons_per_atom": 4.1, "centre_eV": -4.18, "lower_mark_eV": -5.9, "upper_mark_eV": -0.9}}, "states_at_the_fermi_level_per_eV_per_atom": 0.6, "mean_states_per_eV_per_atom_in_ranges_from_the_fermi_level": {"−1.5 to 0 eV": 0.66, "−0.3 to 0 eV": 0.58, "0 to 0.3 eV": 0.63, "0 to 1.5 eV": 0.44}, "shares_at_the_fermi_level_percent": {"Ni 3d": 48, "P 3p": 23, "Sr 4d": 12, "As 4p": 10, "As 4s": 1, "the rest": 7}, "states_at_the_fermi_level_per_eV_per_atom_of_its_element": {"Sr 4d": 0.37, "Ni 3d": 0.72, "As 4s": 0.039, "As 4p": 0.46, "P 3p": 0.51}}, "structure": {"cell": {"a": 3.939, "b": 11.121, "c": 11.849}, "sites": [["Sr", "2a", 0, 0, 0], ["Sr", "4i", 0, 0, 0.326], ["Ni", "4h", 0, 0.2544, 0.5], ["Ni", "8l", 0, 0.2474, 0.1739], ["As", "4g", 0, 0.3574, 0], ["P", "8l", 0, 0.3469, 0.3359]], "relaxed_in": "r²SCAN", "starting_structure": "a calculated one, made by putting other elements into a structure from the Materials Project or the Crystallography Open Database and relaxing it with the learned potential PET-OMat"}, "ground_state": {"method": "r²SCAN", "program": "our DFT code", "energy_above_hull_meV_per_atom": 50, "magnetic_order": "none"}, "notes_on_the_results": {"notes": ["Within 1.5 eV of the Fermi level the density of states, per eV and atom and averaged over about 0.1 eV, is highest (1.18) at −0.80 eV. It stays above half of that from −0.97 to −0.23 eV. Within 1.5 eV of the Fermi level it is lowest (0.23) at the upper end of that range."]}, "run_times": {"this_property": ["Our DFT code, r²SCAN single point with density of states, 2 runs (15 atoms, 10×10×10 k-mesh, 18×18×18 k-mesh for the density of states): 2.8 to 4.0 min each on 16 vCPUs.", "Of these, the runs added for the analysis of the shells (methods run: r²SCAN) used 63 vCPU-minutes.", "Of these, the runs added for the analysis of the Fermi level (methods run: r²SCAN) used 45 vCPU-minutes.", "A calculation may also rest on runs that weren't added for it."]}}